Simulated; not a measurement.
{"material": "amorphous Al₀.₈Ta₀.₂O₁.₇ on Si", "family": "amorphous insulators on silicon, germanium and other cubic channels", "design": {"channel": "Si", "host": "Al", "guest": "Ta", "share": 0.2, "nitrogen": 0}, "what": "one cell of amorphous Al₀.₈Ta₀.₂O₁.₇", "formula": "Al35Ta9O75", "method": "Quenched from the melt with the learned potential PET-MAD, which also gave the vibrations, and relaxed with its cell in r²SCAN (our DFT code). The gap with vibrations is from one snapshot, so its difference from the gap at rest is noisy. A gap is at Γ. It passes over one filled level for every 20 anions, and up to as many empty ones that are spread over fewer than ten atoms. The number of empty levels that are passed over is 3 in r²SCAN, 3 in HSE06, and in dielectric-dependent PBE0 3 at rest and 0 in the snapshot. So those four gaps may not all end on the same level. With no empty level passed over in each, and the same filled ones, the gaps would be 3.94, 5.08, 6.63 and 6.71 eV. Our DFT code is version 0.2.0, and VASP is version 6.6.1, in our patched build r10. PET-MAD gives forces in two ways, as the gradient of its energy and by a quicker direct prediction, which needn't agree with it. This cell was quenched with the gradient, and the glasses in the method's own check against measurements with the direct forces. The optical permittivity is from r²SCAN in VASP.", "check_against_measurements": {"summary": "This method failed its check, against internal photoemission from one group on 12 channels and photoemission from seven groups on silicon. Between channels, a change in the insulator's conduction edge over the channel's valence edge was 0.68 eV off (root mean square), where 0.5 was allowed and predicting no change gives 0.70. A change of insulator was 0.69 eV off for electrons, against 0.64, and 0.87 for holes, against 0.92. Without silica, both were about twice as far off as predicting no change. Against internal photoemission, the conduction edges of insulators other than silica lay 0.5 eV too low on silicon, on average, and 0.5 eV too high on germanium. Barriers for holes were 0.7 eV too high on average, and Al₂O₃'s and HfO₂'s on silicon 0.9 to 2.3 eV too high. Nine of the alloy channels weren't compared, SiGe among them. The channel's gap, which the barrier for electrons subtracts, is unchecked, as are the density, the permittivity and the bonds.", "properties": {}}, "caveats": ["By our own rule, a cell is partly crystallised if its cations' strongest Bragg peak is over half a perfect crystal's. Glassy ones have 0.15 to 0.4 of it, and some lie between.", "The hybrid's gaps of these glasses can miss those of real films by about 2 eV either way. Silica's is 9.9 eV against a measured 8.9 (Afanas'ev and Stesmans, 2000)."], "quench_ps": 13.8, "partly_crystallised": false, "density_g_cm3": 4.352, "optical_permittivity_zz": 3.041, "gap_ev": {"r2scan": 4.393, "hse06": 5.546, "dielectric_dependent_pbe0": 7.096, "dielectric_dependent_pbe0_with_vibrations": 6.706}, "cations": {"Al": {"anions_around": 4.457, "median_bond_angstrom": 1.805}, "Ta": {"anions_around": 6.0, "median_bond_angstrom": 2.021}}, "largest_force_left_ev_angstrom": 0.035, "structure_from_learned_potential": {"lattice_angstrom": [[11.414, 0.0, 0.0], [0.0, 11.414, 0.0], [0.0, 0.0, 11.414]], "sites_fractional": [["O", 0.9863, 0.5532, 0.8721], ["O", 0.6775, 0.1073, 0.7494], ["O", 0.3634, 0.9238, 0.5782], ["O", 0.199, 0.4034, 0.8855], ["O", 0.0411, 0.5978, 0.3205], ["O", 0.9837, 0.3191, 0.5004], ["O", 0.4041, 0.6308, 0.1185], ["Ta", 0.1831, 0.367, 0.0524], ["O", 0.6509, 0.541, 0.1424], ["O", 0.0793, 0.9331, 0.0151], ["O", 0.2644, 0.1301, 0.6808], ["O", 0.469, 0.0177, 0.7628], ["O", 0.2458, 0.3689, 0.576], ["O", 0.0122, 0.7844, 0.8187], ["Al", 0.6658, 0.4842, 0.8714], ["O", 0.1982, 0.0717, 0.9046], ["Al", 0.5674, 0.0786, 0.6542], ["Al", 0.0485, 0.4223, 0.8471], ["O", 0.359, 0.4948, 0.7436], ["Ta", 0.7224, 0.2169, 0.8595], ["O", 0.9392, 0.7065, 0.0615], ["Al", 0.7482, 0.1956, 0.2527], ["Ta", 0.3331, 0.2355, 0.5339], ["Al", 0.3734, 0.4208, 0.8787], ["Al", 0.0953, 0.4054, 0.5769], ["O", 0.3958, 0.539, 0.4884], ["Al", 0.026, 0.6792, 0.9371], ["O", 0.0792, 0.3554, 0.2054], ["O", 0.3807, 0.8803, 0.3362], ["Al", 0.92, 0.0716, 0.7091], ["Al", 0.6691, 0.7211, 0.8572], ["Al", 0.1092, 0.9805, 0.3082], ["O", 0.1778, 0.7249, 0.9612], ["O", 0.518, 0.7808, 0.8651], ["Ta", 0.1365, 0.8975, 0.8564], ["O", 0.6296, 0.2375, 0.3464], ["Al", 0.9347, 0.0274, 0.9934], ["O", 0.2187, 0.1409, 0.4732], ["O", 0.3394, 0.4279, 0.0419], ["O", 0.1447, 0.5368, 0.1039], ["Al", 0.162, 0.0374, 0.5806], ["O", 0.589, 0.2015, 0.9459], ["Al", 0.6707, 0.4014, 0.6155], ["O", 0.8103, 0.7393, 0.6367], ["O", 0.4971, 0.4484, 0.2913], ["Al", 0.7243, 0.8806, 0.5693], ["O", 0.6142, 0.9486, 0.994], ["O", 0.6731, 0.115, 0.1488], ["O", 0.6459, 0.3641, 0.7621], ["Al", 0.2437, 0.6559, 0.0859], ["Al", 0.1325, 0.7151, 0.3352], ["O", 0.7882, 0.7247, 0.2155], ["Al", 0.2918, 0.8561, 0.4608], ["Al", 0.4918, 0.2785, 0.2845], ["O", 0.1324, 0.5525, 0.5924], ["O", 0.5304, 0.6859, 0.3235], ["O", 0.5207, 0.4723, 0.94], ["O", 0.407, 0.8669, 0.1203], ["Al", 0.0267, 0.5072, 0.205], ["O", 0.4861, 0.1955, 0.595], ["O", 0.3845, 0.278, 0.3898], ["Al", 0.6673, 0.7759, 0.3066], ["Al", 0.8863, 0.3323, 0.6348], ["O", 0.0119, 0.0949, 0.5799], ["O", 0.161, 0.9396, 0.4479], ["O", 0.9803, 0.0064, 0.8386], ["O", 0.7735, 0.8266, 0.8605], ["Al", 0.3739, 0.9914, 0.2282], ["Al", 0.5227, 0.5504, 0.4061], ["O", 0.5854, 0.8438, 0.6479], ["O", 0.4141, 0.0672, 0.9914], ["O", 0.8603, 0.2698, 0.1789], ["O", 0.2312, 0.7177, 0.4558], ["O", 0.4504, 0.1224, 0.2165], ["Ta", 0.5054, 0.4847, 0.1163], ["O", 0.8228, 0.1307, 0.9563], ["Al", 0.0067, 0.2184, 0.2025], ["O", 0.0378, 0.1221, 0.3214], ["Al", 0.8741, 0.8259, 0.7502], ["O", 0.2202, 0.0101, 0.2004], ["O", 0.8887, 0.4959, 0.1338], ["Ta", 0.4343, 0.846, 0.7057], ["O", 0.3458, 0.7132, 0.6741], ["O", 0.8142, 0.4719, 0.6359], ["O", 0.0207, 0.122, 0.0879], ["Ta", 0.3399, 0.1173, 0.8277], ["O", 0.6313, 0.5263, 0.5223], ["Al", 0.7009, 0.966, 0.1207], ["O", 0.0147, 0.3444, 0.9829], ["O", 0.7223, 0.8077, 0.4395], ["Al", 0.7924, 0.6168, 0.0977], ["O", 0.8706, 0.2155, 0.7365], ["Al", 0.1641, 0.0694, 0.062], ["O", 0.843, 0.9488, 0.6548], ["O", 0.3211, 0.8908, 0.8538], ["O", 0.1475, 0.9345, 0.6978], ["O", 0.8253, 0.1447, 0.385], ["O", 0.3815, 0.2678, 0.8465], ["O", 0.2445, 0.7257, 0.2245], ["O", 0.6511, 0.0323, 0.5311], ["Al", 0.4053, 0.7495, 0.2396], ["Al", 0.8744, 0.366, 0.0504], ["Al", 0.7398, 0.6081, 0.6253], ["Al", 0.6946, 0.1654, 0.4694], ["O", 0.0346, 0.8439, 0.2746], ["Al", 0.9679, 0.1707, 0.4516], ["O", 0.6208, 0.8904, 0.2221], ["O", 0.5216, 0.3109, 0.1335], ["Ta", 0.4632, 0.9058, 0.9704], ["O", 0.7222, 0.6145, 0.9571], ["O", 0.7675, 0.3774, 0.943], ["O", 0.2269, 0.2152, 0.0806], ["Ta", 0.2955, 0.5662, 0.6108], ["Al", 0.53, 0.1618, 0.0807], ["O", 0.0237, 0.3718, 0.707], ["O", 0.7416, 0.2806, 0.5563], ["Al", 0.9165, 0.8105, 0.1726], ["O", 0.6531, 0.6012, 0.7552], ["O", 0.8545, 0.9406, 0.1071]]}, "structure_after_r2scan": {"lattice_angstrom": [[11.32, 0.1, -0.528], [0.1, 11.304, 0.27], [-0.528, 0.27, 11.282]], "sites_fractional": [["O", 0.9689, 0.5627, 0.8672], ["O", 0.6424, 0.1232, 0.7289], ["O", 0.406, 0.9547, 0.5779], ["O", 0.1887, 0.4077, 0.8838], ["O", 0.0628, 0.5758, 0.3329], ["O", 0.9729, 0.3262, 0.4962], ["O", 0.4227, 0.648, 0.1042], ["Ta", 0.1793, 0.366, 0.0526], ["O", 0.6607, 0.5358, 0.1608], ["O", 0.1024, 0.9283, 0.0237], ["O", 0.2667, 0.1425, 0.6784], ["O", 0.4622, 0.0223, 0.7714], ["O", 0.2355, 0.3898, 0.5628], ["O", 0.0234, 0.7862, 0.8131], ["Al", 0.6561, 0.4846, 0.8732], ["O", 0.2175, 0.064, 0.9099], ["Al", 0.5272, 0.0661, 0.6263], ["Al", 0.0351, 0.4338, 0.8404], ["O", 0.3405, 0.5286, 0.7482], ["Ta", 0.7082, 0.2161, 0.8412], ["O", 0.9432, 0.7019, 0.072], ["Al", 0.7508, 0.1937, 0.2582], ["Ta", 0.3061, 0.2511, 0.514], ["Al", 0.3591, 0.4369, 0.8793], ["Al", 0.0822, 0.4212, 0.5717], ["O", 0.3874, 0.5322, 0.4898], ["Al", 0.0179, 0.6816, 0.9419], ["O", 0.084, 0.3343, 0.2061], ["O", 0.3863, 0.8729, 0.3496], ["Al", 0.9195, 0.0692, 0.7091], ["Al", 0.6815, 0.722, 0.8595], ["Al", 0.1147, 0.9729, 0.3229], ["O", 0.1772, 0.7129, 0.9662], ["O", 0.5337, 0.7727, 0.8808], ["Ta", 0.1586, 0.8846, 0.87], ["O", 0.6274, 0.2387, 0.3373], ["Al", 0.9606, 0.0185, 0.9848], ["O", 0.1637, 0.1732, 0.4763], ["O", 0.3259, 0.4648, 0.0404], ["O", 0.1393, 0.5268, 0.1122], ["Al", 0.1647, 0.0423, 0.5953], ["O", 0.6038, 0.1923, 0.9537], ["Al", 0.6605, 0.4, 0.615], ["O", 0.8028, 0.739, 0.6229], ["O", 0.4842, 0.444, 0.2885], ["Al", 0.71, 0.8876, 0.5603], ["O", 0.6343, 0.9357, 0.99], ["O", 0.6779, 0.0996, 0.1588], ["O", 0.6242, 0.3662, 0.7585], ["Al", 0.2595, 0.627, 0.0853], ["Al", 0.1493, 0.6996, 0.3269], ["O", 0.7901, 0.731, 0.2172], ["Al", 0.3174, 0.8545, 0.4871], ["Al", 0.4762, 0.2722, 0.2792], ["O", 0.1187, 0.5691, 0.5915], ["O", 0.5316, 0.6775, 0.3301], ["O", 0.5164, 0.4745, 0.9422], ["O", 0.3582, 0.8897, 0.1235], ["Al", 0.037, 0.489, 0.2164], ["O", 0.4615, 0.2057, 0.5765], ["O", 0.3505, 0.275, 0.3622], ["Al", 0.6589, 0.7684, 0.2929], ["Al", 0.8808, 0.329, 0.6285], ["O", 0.0103, 0.0887, 0.5911], ["O", 0.1857, 0.9502, 0.4683], ["O", 0.9992, 0.0065, 0.8365], ["O", 0.8011, 0.8103, 0.8621], ["Al", 0.3693, 0.9923, 0.2425], ["Al", 0.5074, 0.5446, 0.4063], ["O", 0.598, 0.8498, 0.6731], ["O", 0.4387, 0.0552, 0.9967], ["O", 0.8587, 0.2552, 0.1686], ["O", 0.2355, 0.7217, 0.4599], ["O", 0.4543, 0.1173, 0.2233], ["Ta", 0.511, 0.4908, 0.1181], ["O", 0.8195, 0.1033, 0.9453], ["Al", 0.0075, 0.1993, 0.1959], ["O", 0.0174, 0.0987, 0.3181], ["Al", 0.8782, 0.8185, 0.7398], ["O", 0.216, 0.0289, 0.2244], ["O", 0.8921, 0.4868, 0.1438], ["Ta", 0.4475, 0.8521, 0.7315], ["O", 0.3572, 0.7445, 0.6399], ["O", 0.8063, 0.466, 0.6497], ["O", 0.0358, 0.1282, 0.0704], ["Ta", 0.3492, 0.1262, 0.8375], ["O", 0.6234, 0.5296, 0.524], ["Al", 0.7438, 0.0212, 0.051], ["O", 0.0101, 0.3508, 0.9787], ["O", 0.7023, 0.8402, 0.4168], ["Al", 0.7954, 0.614, 0.11], ["O", 0.8633, 0.2108, 0.7388], ["Al", 0.1822, 0.0689, 0.0663], ["O", 0.8341, 0.9515, 0.6535], ["O", 0.3415, 0.8628, 0.881], ["O", 0.1797, 0.9288, 0.7108], ["O", 0.8289, 0.1507, 0.3995], ["O", 0.3804, 0.2812, 0.8572], ["O", 0.2629, 0.6931, 0.2282], ["O", 0.6334, 0.0366, 0.5221], ["Al", 0.4126, 0.7594, 0.2339], ["Al", 0.8749, 0.3676, 0.0495], ["Al", 0.734, 0.6054, 0.6299], ["Al", 0.6951, 0.1663, 0.4702], ["O", 0.0513, 0.8324, 0.2809], ["Al", 0.9878, 0.1733, 0.4537], ["O", 0.5582, 0.8271, 0.1717], ["O", 0.5089, 0.31, 0.1267], ["Ta", 0.4852, 0.8812, 0.0127], ["O", 0.7209, 0.6069, 0.9672], ["O", 0.7641, 0.3717, 0.9356], ["O", 0.2484, 0.218, 0.0757], ["Ta", 0.2836, 0.5876, 0.5944], ["Al", 0.5305, 0.1577, 0.0864], ["O", 0.0205, 0.3752, 0.7025], ["O", 0.7315, 0.2856, 0.5546], ["Al", 0.9221, 0.8085, 0.1764], ["O", 0.6538, 0.6048, 0.7568], ["O", 0.8782, 0.9449, 0.1024]]}, "run_times": ["r²SCAN and HSE06 on the channel's crystal in our DFT code (8 atoms): 26 s on 16 vCPUs (Intel Xeon).", "melt and quench of the insulator on the channel with PET-MAD, 10 runs (239 atoms): 694 to 1,886 s each on 16 vCPUs (AMD EPYC, Intel Xeon).", "r²SCAN relaxation of the stack in our DFT code, 10 runs (239 atoms): 108 to 415 s each on 16 vCPUs (AMD EPYC, Intel Xeon).", "melt, quench and vibrations of the glass with PET-MAD, on its energy's gradient, 6 runs (119 atoms): 4,141 to 4,448 s each on 4 vCPUs (AMD EPYC).", "r²SCAN relaxation of the glass in our DFT code, 6 runs (119 atoms): 109 to 292 s each on 16 vCPUs (AMD EPYC).", "levels of the glass in our DFT code, once with HSE06 and twice with dielectric-dependent PBE0, 6 runs (119 atoms): 168 to 453 s each on 16 vCPUs (AMD EPYC, Intel Xeon)."]}